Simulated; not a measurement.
{"formula": "Ba2Zn4In3Al", "space_group": "P-4m2", "property": "orbital make-up of the electronic states", "method": {"name": "r²SCAN, with Löwdin's projections of the states", "program": "our DFT code", "known_error": "In our tests on 61 crystals, our DFT code and VASP agreed within 0.05 eV on a centre and 1 point on a share nine times in ten, but another choice of orbitals often changes a share by 10 to 60% of itself, and typically moves a centre by 0.1 eV, or by 0.3 for an early metal's d and 0.7 for a metal's p."}, "notes": ["Our DFT code projects the states on free atoms' orbitals, made orthogonal by Löwdin's method, and our own script averages over energy, so counts and shares are approximate.", "A shell's centre is the mean energy of the middle 80% of its filled states, over all its element's atoms, and its marks are the means around their 10% and 90% points. Its count includes its share of the bonds, so a formally empty shell has one too.", "In our tests against measurement (in arXiv:1505.05245 and arXiv:2007.11150), r²SCAN put the d states of Zn and Cd 1.6 to 3.2 eV too high.", "Energies are from the Fermi level, and states are counted down to −17 eV. A shell may have gaps between its marks, so its centre is a mean and needn't be a level. Weight in a distant band can pull a mark far out, and the centre too.", "Densities of states are of both spins, and are converged to about 5%, except beside narrow peaks and in dips. Those at the Fermi level are averaged over about 0.1 eV, so beside a steep edge they take in its tail.", "The rest of the states lies in shells that aren't named, such as most elements' outer s, or in no orbital, as between the atoms. Most metals' empty p shells aren't projected on, so their neighbours' counts and shares take in part of that weight.", "The empty d shell of Ba is projected on for the shares, and not for the counts.", "The d shell of Ba is wide enough to take in part of the neighbours' states, so its weight at the Fermi level can be too high.", "These states are calculated without spin–orbit coupling, which would split Ba 5p and In 5p."], "values": {"filled_shells": {"Ba 5p": {"electrons_per_atom": 6.0, "centre_eV": -13.51, "lower_mark_eV": -13.6, "upper_mark_eV": -12.9}, "Zn 3d": {"electrons_per_atom": 10.0, "centre_eV": -7.32, "lower_mark_eV": -7.6, "upper_mark_eV": -7.2}, "In 5s": {"electrons_per_atom": 1.6, "centre_eV": -5.44, "lower_mark_eV": -7.9, "upper_mark_eV": -2.1}, "In 5p": {"electrons_per_atom": 3.1, "centre_eV": -2.09, "lower_mark_eV": -6.4, "upper_mark_eV": -0.4}, "Al 3p": {"electrons_per_atom": 2.7, "centre_eV": -2.35, "lower_mark_eV": -6.9, "upper_mark_eV": -0.4}}, "states_at_the_fermi_level_per_eV_per_atom": 0.4, "mean_states_per_eV_per_atom_in_ranges_from_the_fermi_level": {"−1.5 to 0 eV": 0.52, "−0.3 to 0 eV": 0.45, "0 to 0.3 eV": 0.4, "0 to 1.5 eV": 0.29}, "shares_at_the_fermi_level_percent": {"In 5p": 41, "Ba 5d": 29, "Al 3p": 11, "In 5s": 3, "Zn 3d": 1, "the rest": 15}, "states_at_the_fermi_level_per_eV_per_atom_of_its_element": {"Ba 5d": 0.59, "Zn 3d": 0.011, "In 5s": 0.04, "In 5p": 0.55, "Al 3p": 0.43}}, "structure": {"cell": {"a": 4.646, "c": 11.464}, "sites": [["Ba", "2g", 0, 0.5, 0.249], ["Zn", "1a", 0, 0, 0], ["Zn", "1b", 0.5, 0.5, 0], ["Zn", "2g", 0, 0.5, 0.6292], ["In", "1c", 0.5, 0.5, 0.5], ["In", "2g", 0, 0.5, 0.8716], ["Al", "1d", 0, 0, 0.5]], "relaxed_in": "r²SCAN", "starting_structure": "a calculated one from the Alexandria database"}, "ground_state": {"method": "r²SCAN", "program": "our DFT code", "energy_above_hull_meV_per_atom": 64, "magnetic_order": "none"}, "notes_on_the_results": {"notes": ["Within 1.5 eV of the Fermi level the density of states, per eV and atom and averaged over about 0.1 eV, is highest (0.69) at −0.75 eV. It stays above half of that from −1.78 to +0.53 eV, which reaches beyond those 1.5 eV. Within 1.5 eV of the Fermi level it is lowest (0.14) at +1.25 eV."]}, "run_times": {"this_property": ["Our DFT code, r²SCAN single point with density of states, 2 runs (10 atoms, 192 k-points, 1,176-point k-mesh for the density of states): 33 to 34 s each on 16 vCPUs (AMD EPYC).", "Of these, the runs added for the analysis of the shells (methods run: r²SCAN) used 9.1 vCPU-minutes.", "Of these, the runs added for the analysis of the Fermi level (methods run: r²SCAN) used 8.8 vCPU-minutes.", "A calculation may also rest on runs that weren't added for it."]}}